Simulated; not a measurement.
{"formula": "Ce2Pt2Pb", "space_group": "P4/mbm", "property": "orbital make-up of the electronic states", "method": {"name": "r²SCAN, with Löwdin's projections of the states", "program": "our DFT code", "known_error": "In our tests on 61 crystals, our DFT code and VASP agreed within 0.05 eV on a centre and 1 point on a share nine times in ten, but another choice of orbitals often changes a share by 10 to 60% of itself, and typically moves a centre by 0.1 eV, or by 0.3 for an early metal's d and 0.7 for a metal's p."}, "notes": ["Our DFT code projects the states on free atoms' orbitals, made orthogonal by Löwdin's method, and our own script averages over energy, so counts and shares are approximate.", "A shell's centre is the mean energy of the middle 80% of its filled states, over all its element's atoms, and its marks are the means around their 10% and 90% points. Its count includes its share of the bonds, so a formally empty shell has one too.", "Energies are from the Fermi level, and states are counted down to −12 eV, or −17 for Ce 5d, Pb 6s and Pb 6p. A shell may have gaps between its marks, so its centre is a mean and needn't be a level. Weight in a distant band can pull a mark far out, and the centre too.", "Densities of states are of both spins, and are converged to about 5%, except beside narrow peaks and in dips. Those at the Fermi level are averaged over about 0.1 eV, so beside a steep edge they take in its tail.", "The rest of the states lies in shells that aren't named, such as most elements' outer s, or in no orbital, as between the atoms. Most metals' empty p shells aren't projected on, so their neighbours' counts and shares take in part of that weight.", "The d shell of Ce is wide enough to take in part of the neighbours' states, so its weight in the filled states and at the Fermi level can be too high.", "These states are calculated without spin–orbit coupling, which would split Ce 4f, Pb 6p and Pt 5d.", "The remaining notes are on the crystal's structure and ground state.", "r²SCAN leaves the 4f electron of trivalent Ce at the Fermi level, which can make an insulator a metal. A partly filled 4f shell has several states in r²SCAN, and a calculation can end in one that is up to 0.1 eV per atom above the lowest.", "r²SCAN can give a metal moments that are too large, or that the real one lacks, and can choose the wrong order."], "caution": "The crystal's structure or ground state is in some doubt; see the notes after the results.", "structure": {"cell": {"a": 7.98, "c": 3.783}, "sites": [["Ce", "4g", 0.1752, 0.6752, 0], ["Pt", "4h", 0.3741, 0.8741, 0.5], ["Pb", "2b", 0, 0, 0.5]], "relaxed_in": "r²SCAN", "starting_structure": "a calculated one from the Alexandria database"}, "values": {"filled_shells": {"Ce 5d": {"electrons_per_atom": 2.2, "centre_eV": -2.87, "lower_mark_eV": -5.7, "upper_mark_eV": -0.4}, "Ce 4f": {"electrons_per_atom": 1.2, "centre_eV": -0.53, "lower_mark_eV": -2.9, "upper_mark_eV": -0.1}, "Pt 5d": {"electrons_per_atom": 8.9, "centre_eV": -3.41, "lower_mark_eV": -4.5, "upper_mark_eV": -2.3}, "Pb 6s": {"electrons_per_atom": 1.6, "centre_eV": -8.79, "lower_mark_eV": -9.5, "upper_mark_eV": -4.5}, "Pb 6p": {"electrons_per_atom": 2.6, "centre_eV": -2.39, "lower_mark_eV": -4.6, "upper_mark_eV": -0.5}}, "states_at_the_fermi_level_per_eV_per_atom": 0.94, "mean_states_per_eV_per_atom_in_ranges_from_the_fermi_level": {"−1.5 to 0 eV": 0.7, "−0.3 to 0 eV": 1.37, "0 to 0.3 eV": 0.87, "0 to 1.5 eV": 2.88}, "shares_at_the_fermi_level_percent": {"Ce 4f": 51, "Ce 5d": 25, "Pb 6p": 9, "Pt 5d": 6, "Pb 6s": 1, "the rest": 9}, "states_at_the_fermi_level_per_eV_per_atom_of_its_element": {"Ce 5d": 0.59, "Ce 4f": 1.2, "Pt 5d": 0.14, "Pb 6s": 0.028, "Pb 6p": 0.42}}, "ground_state": {"method": "r²SCAN", "program": "our DFT code", "energy_above_hull_meV_per_atom": 0, "magnetic_order": "antiferromagnetic", "kind_of_order_is_decided_in_this_method": false}, "notes_on_the_results": {"notes": ["Within 1.5 eV of the Fermi level the density of states, per eV and atom and averaged over about 0.1 eV, is highest (7.95) at +1.45 eV. Within 1.5 eV of the Fermi level it is lowest (0.30) at −1.30 eV.", "The remaining notes are on the crystal's structure and ground state.", "The magnetic order is undecided, since the lowest states are too close to rank with confidence.", "In its magnetic order, a distortion shifts atoms by up to 0.01 Å, which is averaged out in the structure that is given."]}, "run_times": {"this_property": ["Our DFT code, r²SCAN single point with density of states (10 atoms, 225 k-points, 1,377-point k-mesh for the density of states, spin-polarised): 8.7 min on 16 vCPUs (Intel Xeon)."]}}